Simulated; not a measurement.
{"formula": "Zr3Co", "space_group": "Cmcm", "property": "surface energy and work function", "of": {"face": "(0 0 1)", "termination": "Zr, with ZrCo at 1.79 Å beneath it as cut"}, "method": {"name": "r²SCAN on a slab", "program": "dft", "known_error": "In our r²SCAN tests on four faces of Fe and Ni, work functions were 0.25 to 1.0 eV too low, and Fe's mean surface energy matched measurement; other magnets' are untested."}, "notes": ["The slab was started in the crystal's magnetic order, and no other was tried at the face.", "The surface stress is rough: in our test on one face of a metal, it went from 0.8 to 1.9 N/m with the mesh and the thickness.", "The moments are sizes, for each element's outermost atoms, however deep those lie. Each is within a sphere whose radius is about 0.4 of its atom's shortest bond, so a change in that bond at the face changes the value by that alone.", "The cut breaks 40.4 Zr–Zr (3.06 to 3.28 Å) and 11.5 Zr–Co (3.20 Å) bonds per nm², for the two new faces together.", "The slab is bare and stoichiometric. A learned potential (PET-OMat) chose its cut and starting positions, from which r²SCAN relaxed it. A reconstruction may have been missed, and no other thickness was tried.", "The remaining notes are on the crystal's structure and ground state.", "r²SCAN puts the magnetic metals Cr, Fe and Co too low in energy beside many of their compounds, so one that has been made can seem unstable, most of all where that element is among its competing phases.", "r²SCAN can give a metal moments that are too large, or that the real one lacks, and can choose the wrong order."], "caution": "The crystal's structure or ground state is in some doubt; see the notes after the results.", "values": {"surface_energy_J_per_m2": 1.83, "work_function_eV": 2.99, "tensile_surface_stress_averaged_over_directions_N_per_m": -0.1, "outer_atoms_move_out_from_slab_middle_A": {"Zr": -0.35}, "moment_within_spheres_of_topmost_atoms_μB": {"Co": 0.09}, "their_moment_within_spheres_in_the_crystal_μB": {"Co": 0.86}}, "structure": {"cell": {"a": 3.201, "b": 10.823, "c": 9.206}, "sites": [["Zr", "4c", 0, 0.083, 0.25], ["Zr", "8f", 0, 0.3666, 0.0557], ["Co", "4c", 0, 0.7746, 0.25]], "relaxed_in": "r²SCAN", "starting_structure": "a measured one from the Crystallography Open Database", "slab": {"atoms": 32, "thickness_A": 18.4, "surface_cell": {"a": 3.2, "b": 10.82, "gamma": 90.0}}}, "ground_state": {"method": "r²SCAN", "program": "dft", "energy_above_hull_meV_per_atom": 24, "magnetic_order": "antiferromagnetic"}, "notes_on_the_results": {"notes": ["The remaining notes are on the crystal's structure and ground state.", "Learned potentials relaxed some other structures of this formula and put them higher, and DFT didn't calculate them, so one may still be lower."]}, "run_times": {"this_property": ["The learned potential PET-OMat, first guess at the structure, which DFT may not use (16 atoms): 8 s on 4 vCPUs (Intel Xeon).", "The learned potential PET-OMat, screening and relaxations of candidate slabs, 3 runs (at most 96 atoms): from 48 s (1 face) to 2.6 min (13 faces) on 16 vCPUs, summing to 4.8 min.", "r²SCAN relaxation in a fixed cell, 5 runs (spin-polarised, cell with vacuum): from 72 s (16 atoms, 48 k-points, 6 steps) to 4.4 min (48 atoms, 24 k-points, 7 steps) on 16 vCPUs (AMD EPYC), summing to 14 min.", "r²SCAN single point, 6 runs (spin-polarised): from 51 s (16 atoms, 612 k-points) to 5.0 min (48 atoms, 51 k-points, cell with vacuum) on 16 vCPUs (AMD EPYC), summing to 13 min.", "Together these used 8.5 vCPU-hours.", "These runs were for 3 cuts of its faces together."]}}